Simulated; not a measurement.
{"formula": "NiGeSe", "space_group": "P2_1/c", "property": "relaxed structure and formation energy", "method": {"name": "r²SCAN", "program": "dft", "known_error": "On compounds other than oxides and halides in our tests, it missed measured formation enthalpies by 0.06 eV per atom and volumes by 1.6% on average. Its competing phases and elements may have used any of our builds. Put on one zero, their energies agreed within 0.13 meV per atom in nine of ten, but about one magnetic run in fifty ended in another state."}, "notes": ["A learned potential took the relaxation's first steps, and DFT finished it. No distortion of lower symmetry was looked for, except any that an order of spins or orbitals brings, so the crystal may be unstable against one.", "The hull is built from a list of measured and predicted phases of these elements, in the same method. Most of those were relaxed by a learned potential and then loosely by DFT, which in a few left the potential's cell as it was.", "In our tests the cohesive energies of 22 transition metals missed by 0.4 eV per atom on average, and a compound carries its elements' errors in proportion.", "The states at the Fermi level are averaged over about 0.1 eV.", "The formation energy is relative to ferromagnetic fcc Ni, diamond Ge and trigonal Se."], "structure": {"cell": {"a": 6.016, "b": 5.801, "c": 5.95, "beta": 105.34}, "sites": [["Ni", "4e", 0.2496, 0.0049, 0.2413], ["Ge", "4e", 0.365, 0.1301, 0.6363], ["Se", "4e", 0.154, 0.6299, 0.3441]], "relaxed_in": "r²SCAN", "before_relaxation": {"source": "a calculated one from the Open Quantum Materials Database", "space_group": "P2_1/c", "cell": {"a": 6.056, "b": 5.861, "c": 5.998, "beta": 105.9}, "sites": [["Ni", "4e", 0.2478, 0.004, 0.2409], ["Ge", "4e", 0.364, 0.133, 0.637], ["Se", "4e", 0.1539, 0.631, 0.3449]]}}, "values": {"formation_energy_eV_per_atom": -0.325, "energy_above_hull_meV_per_atom": 0, "cohesive_energy_eV_per_atom": 4.01, "band_gap_eV": 0.0, "states_at_fermi_level_per_eV_per_atom": 0.13, "unenhanced_sommerfeld_coefficient_mJ_per_K2_per_mol_of_atoms": 0.31, "density_g_per_cm3": 6.98, "volume_Å3_per_atom": 16.69, "magnetic_order": "none", "dimensions_of_bonding": 3, "is_polar": false, "nearest_neighbours_Å": {"Ni–Ge": 2.36, "Ni–Se": 2.37}, "neighbours": {"Ni": "3 Ge (1 at 2.36, 1 at 2.37 and 1 at 2.38 Å) and 3 Se (1 at 2.37, 1 at 2.41 and 1 at 2.46 Å)", "Ge": "3 Ni (1 at 2.36, 1 at 2.37 and 1 at 2.38 Å) and 1 Se at 2.50 Å [1 more Se at 3.19 Å]", "Se": "3 Ni (1 at 2.37, 1 at 2.41 and 1 at 2.46 Å) and 1 Ge at 2.50 Å [SeNi₃Ge tetrahedron, angles 94 to 123°]"}, "shortest_distances_of_other_pairs_Å": {"Ge–Ge": 2.99, "Ni–Ni": 3.56}, "lowest_mixture_of_other_formulas": [{"formula": "NiGe", "space_group": "Pnma", "share_of_atoms": 0.467, "formation_energy_eV_per_atom": -0.263, "structure_is_from": "the Materials Project"}, {"formula": "GeSe2", "space_group": "P2_1/c", "share_of_atoms": 0.3, "formation_energy_eV_per_atom": -0.317, "structure_is_from": "the Materials Project"}, {"formula": "Ni3Se4", "space_group": "Fd-3m", "share_of_atoms": 0.233, "formation_energy_eV_per_atom": -0.368, "structure_is_from": "the Materials Project"}], "energy_above_that_mixture_meV_per_atom": -22}, "notes_on_the_results": {"notes": ["Through its 3 Se, Ni shares an edge with 1 Ni, and corners with 4 Ni (Ni–Se–Ni 121 to 123°). That count leaves out Ge.", "Another structure of this formula, one built by analogy with a form of PtGeSe, in space group Pca2_1, lies 22 meV per atom above the crystal.", "The relaxed crystal is itself among the listed phases, one from OQMD.", "No lower state came from starting with parallel spins.", "It has no gap, as the valence and conduction bands overlap, by at least 0.50 eV."]}, "run_times": {"relaxation_and_ground_state": ["The learned potential PET-OMat, first guess at the structure, which DFT may not use (12 atoms): 7 s on 4 vCPUs (AMD EPYC).", "r²SCAN single point, 2 runs (12 atoms): 18 s (150 k-points, light settings) and 21 s (48 k-points, spin-polarised) on 4 vCPUs (AMD EPYC).", "r²SCAN single point, 3 runs (12 atoms): from 15 s to 18 s (both of those: 150 k-points, spin-polarised, light settings) on 16 vCPUs (AMD EPYC), summing to 50 s.", "r²SCAN relaxation (12 atoms, 192 k-points, 6 steps): 15 s on 16 vCPUs (AMD EPYC).", "r²SCAN single point with band energies, 4 runs (12 atoms, 252 k-points): from 11 s (bands at 50 k-points) to 43 s (bands at 1,078 k-points) on 16 vCPUs (AMD EPYC), summing to 87 s.", "Together these used 44 vCPU-minutes."]}}